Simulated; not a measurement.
{"formula": "Eu2AlTiO6", "space_group": "P2_1/c", "property": "orbital make-up of the electronic states", "method": {"name": "r²SCAN, with Löwdin's projections of the states", "program": "our DFT code", "known_error": "In our tests on 61 crystals, our DFT code and VASP agreed within 0.05 eV on a centre and 1 point on a share nine times in ten, but another choice of orbitals often changes a share by 10 to 60% of itself, and typically moves a centre by 0.1 eV, or by 0.3 for an early metal's d and 0.7 for a metal's p."}, "notes": ["Our DFT code projects the states on free atoms' orbitals, made orthogonal by Löwdin's method, and our own script averages over energy, so counts and shares are approximate.", "A shell's centre is the mean energy of the middle 80% of its filled states, over all its element's atoms, and its marks are the means around their 10% and 90% points. Its count includes its share of the bonds, so a formally empty shell has one too.", "What a shell has below the lowest energy that is counted, as in the 2s bands of N, O and F, is left out, so its count can be short.", "Energies are from the Fermi level, and states are counted down to −12 eV. A shell may have gaps between its marks, so its centre is a mean and needn't be a level. Weight in a distant band can pull a mark far out, and the centre too.", "Densities of states are of both spins, and are converged to about 5%, except beside narrow peaks and in dips. Those at the Fermi level are averaged over about 0.1 eV, so beside a steep edge they take in its tail.", "The rest of the states lies in shells that aren't named, such as most elements' outer s, or in no orbital, as between the atoms. Most metals' empty p shells aren't projected on, so their neighbours' counts and shares take in part of that weight.", "The d shell of Eu is wide enough to take in part of the neighbours' states, so its weight in the filled states and at the Fermi level can be too high.", "These states are calculated without spin–orbit coupling, which would split Eu 4f.", "The remaining notes are on the crystal's structure and ground state.", "r²SCAN can make the volume of a compound of divalent Eu 5% too small. It also binds trivalent Eu too weakly, by about 0.6 eV for each Eu atom beyond its usual error, in our test against measurement.", "r²SCAN can choose the wrong magnetic order in a metal."], "caution": "The crystal's structure or ground state is in some doubt; see the notes after the results.", "values": {"filled_shells": {"Eu 5d": {"electrons_per_atom": 1.0, "centre_eV": -4.78, "lower_mark_eV": -6.5, "upper_mark_eV": -2.9}, "Eu 4f": {"electrons_per_atom": 6.6, "centre_eV": -0.73, "lower_mark_eV": -1.2, "upper_mark_eV": -0.3}, "Al 3p": {"electrons_per_atom": 0.6, "centre_eV": -5.99, "lower_mark_eV": -6.7, "upper_mark_eV": -4.1}, "Ti 3d": {"electrons_per_atom": 2.0, "centre_eV": -5.37, "lower_mark_eV": -6.8, "upper_mark_eV": -3.7}, "O 2p": {"electrons_per_atom": 4.9, "centre_eV": -4.35, "lower_mark_eV": -6.5, "upper_mark_eV": -2.7}}, "states_at_the_fermi_level_per_eV_per_atom": 1.0, "mean_states_per_eV_per_atom_in_ranges_from_the_fermi_level": {"−1.5 to 0 eV": 0.87, "−0.3 to 0 eV": 0.34, "0 to 0.3 eV": 0.32, "0 to 1.5 eV": 0.084}, "shares_at_the_fermi_level_percent": {"Eu 4f": 94, "O 2p": 4, "Ti 3d": 1, "Eu 5d": 1, "the rest": 1}, "states_at_the_fermi_level_per_eV_per_atom_of_its_element": {"Eu 5d": 0.027, "Eu 4f": 4.69, "Al 3p": 0.002, "Ti 3d": 0.061, "O 2p": 0.073}}, "structure": {"cell": {"a": 5.396, "b": 5.39, "c": 9.349, "beta": 125.21}, "sites": [["Eu", "4e", 0.2465, 0.0196, 0.7496], ["Al", "2a", 0, 0, 0], ["Ti", "2d", 0.5, 0, 0.5], ["O", "4e", 0.1933, 0.2271, 0.4725], ["O", "4e", 0.2445, 0.7207, 0.4722], ["O", "4e", 0.3002, 0.0066, 0.2467]], "relaxed_in": "r²SCAN", "starting_structure": "a guess, made by putting other elements into another crystal's structure, and relaxing or resizing it with learned potentials"}, "ground_state": {"method": "r²SCAN", "program": "our DFT code", "energy_above_hull_meV_per_atom": 0, "magnetic_order": "ferromagnetic", "kind_of_order_is_decided_in_this_method": false}, "notes_on_the_results": {"notes": ["Within 1.5 eV of the Fermi level the density of states, per eV and atom and averaged over about 0.1 eV, is highest (2.64) at −0.95 eV. It stays above half of that from −1.08 to −0.88 eV. Unaveraged, it is under 0.002, as in a gap or a very light band, from about +0.12 to +1.37 eV.", "The remaining notes are on the crystal's structure and ground state.", "Its Eu has a moment of about 6 μB, which marks it as trivalent, or nearly so. The real trivalent ion has no moment in its ground state, since its orbital moment, which is left out here, cancels its spin. r²SCAN also puts its one empty majority-spin 4f level at or just above the Fermi level, which closes any real gap or makes it far too narrow.", "The magnetic order is undecided, since the lowest states are too close to rank with confidence.", "r²SCAN puts europium's filled 4f states too high, which often closes a gap, and then makes its magnetic order unreliable. In that functional the crystal's electrons nearly fill whole bands, so the real one may well be a semiconductor."]}, "run_times": {"this_property": ["Our DFT code, r²SCAN single point with density of states (20 atoms, 245 k-points, 1,296-point k-mesh for the density of states, spin-polarised): 3.3 min on 16 vCPUs (Intel Xeon)."]}}